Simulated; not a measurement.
{"formula": "C9H5ClN2OS", "space_group": "P-1", "property": "orbital make-up of the electronic states", "method": {"name": "r²SCAN+rVV10, with Löwdin's projections of the states", "program": "our DFT code", "known_error": "In our tests on 61 crystals, our DFT code and VASP agreed within 0.05 eV on a centre and 1 point on a share nine times in ten, but another choice of orbitals often changes a share by 10 to 60% of itself, and typically moves a centre by 0.1 eV, or by 0.3 for an early metal's d and 0.7 for a metal's p."}, "notes": ["Our DFT code projects the states on free atoms' orbitals, made orthogonal by Löwdin's method, and our own script averages over energy, so counts and shares are approximate.", "A shell's centre is the mean energy of the middle 80% of its filled states, over all its element's atoms, and its marks are the means around their 10% and 90% points. Its count includes its share of the bonds, so a formally empty shell has one too.", "Energies are from the valence-band top, and states are counted down to −12 eV. A shell may have gaps between its marks, so its centre is a mean and needn't be a level. Weight in a distant band can pull a mark far out, and the centre too.", "The shares of the highest filled and the lowest empty state are means over any states that are degenerate with them. Those within 0.3 eV can differ, since a flatter band nearby can outweigh that state.", "The rest of the states lies in shells that aren't named, such as most elements' outer s, or in no orbital, as between the atoms.", "The remaining notes are on the crystal's structure and ground state.", "In a crystal of molecules, the gap in r²SCAN+rVV10 was typically 35 to 45% narrower than by G₀W₀ in our tests."], "caution": "Some of these results are doubtful; see the notes after them.", "values": {"filled_shells": {"C 2p": {"electrons_per_atom": 2.6, "centre_eV": -5.36, "lower_mark_eV": -9.5, "upper_mark_eV": -1.3}, "H 1s": {"electrons_per_atom": 0.6, "centre_eV": -6.13, "lower_mark_eV": -9.3, "upper_mark_eV": -3.4}, "O 2p": {"electrons_per_atom": 4.2, "centre_eV": -6.1, "lower_mark_eV": -10.5, "upper_mark_eV": -2.7}, "N 2p": {"electrons_per_atom": 3.6, "centre_eV": -3.75, "lower_mark_eV": -8.0, "upper_mark_eV": -1.9}, "S 3p": {"electrons_per_atom": 3.8, "centre_eV": -3.55, "lower_mark_eV": -7.4, "upper_mark_eV": -0.8}, "Cl 3p": {"electrons_per_atom": 5.1, "centre_eV": -3.14, "lower_mark_eV": -6.4, "upper_mark_eV": -1.3}}, "shares_within_0.3_eV_of_the_valence_band_top_percent": {"C 2p": 65, "S 3p": 17, "Cl 3p": 10, "N 2p": 5, "O 2p": 2, "the rest": 1}, "shares_within_0.3_eV_of_the_conduction_band_bottom_percent": {"C 2p": 59, "S 3p": 15, "N 2p": 12, "O 2p": 2, "H 1s": 1, "the rest": 11}, "shares_of_the_highest_filled_state_percent": {"C 2p": 73, "S 3p": 11, "Cl 3p": 8, "N 2p": 3, "O 2p": 3, "the rest": 1}, "shares_of_the_lowest_empty_state_percent": {"C 2p": 46, "S 3p": 21, "N 2p": 15, "H 1s": 1, "O 2p": 1, "the rest": 16}}, "structure": {"cell": {"a": 4.429, "b": 9.115, "c": 11.934, "alpha": 110.66, "beta": 95.78, "gamma": 94.18}, "sites": [["C", "2i", 0.043, 0.2591, 0.4704], ["C", "2i", 0.0833, 0.2732, 0.8655], ["C", "2i", 0.0977, 0.3335, 0.389], ["C", "2i", 0.079, 0.7153, 0.7239], ["C", "2i", 0.117, 0.6095, 0.1379], ["C", "2i", 0.1846, 0.8656, 0.5542], ["C", "2i", 0.3021, 0.8396, 0.7481], ["C", "2i", 0.332, 0.9714, 0.1727], ["C", "2i", 0.3578, 0.9152, 0.6675], ["H", "2i", 0.0403, 0.6577, 0.7872], ["H", "2i", 0.1147, 0.1993, 0.7741], ["H", "2i", 0.2248, 0.9192, 0.4884], ["H", "2i", 0.2788, 0.4302, 0.4139], ["H", "2i", 0.3036, 0.3328, 0.9168], ["O", "2i", 0.4938, 0.087, 0.1482], ["N", "2i", 0.2777, 0.5146, 0.1361], ["N", "2i", 0.4045, 0.9633, 0.2781], ["S", "2i", 0.0609, 0.8493, 0.0556], ["Cl", "2i", 0.2754, 0.3257, 0.6091]], "relaxed_in": "r²SCAN+rVV10", "starting_structure": "a measured one from the Crystallography Open Database"}, "ground_state": {"method": "r²SCAN+rVV10", "program": "our DFT code", "energy_above_hull_meV_per_atom": 361, "magnetic_order": "none"}, "notes_on_the_results": {"notes": ["What a shell has below the lowest energy that is counted, as in the 2s bands of N, O and F, is left out, so its count can be short. That limit may run through a band here, so the marks and centres of O 2p may depend on it.", "The remaining notes are on the crystal's structure and ground state.", "Its volume ends 7% smaller than in the measured structure from which it began. The calculation leaves out thermal and zero-point expansion."]}, "run_times": {"this_property": ["Our DFT code, r²SCAN+rVV10 single point with density of states (38 atoms, 54 k-points, 455-point k-mesh for the density of states): 1.9 min on 16 vCPUs (AMD EPYC)."]}}